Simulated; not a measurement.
{"title": "SiH₄(g) + Cl* → H* + SiH₃Cl(g), at a surface Si atom on Cl-covered Si(001)-2×1, with one Ge atom just under the site", "sort": "exchange with a surface group", "process": "epitaxy on Si from the vapour, or its doping, pretreatment or contamination", "equation": "SiH₄(g) + Cl* → H* + SiH₃Cl(g)", "surface": "Cl-covered Si(001)-2×1, with one Ge atom just under the site: rows of dimers, eight to a cell. Each dangling bond bears Cl. The site is a surface Si atom. In the equation, * marks a group on the surface.", "molecules": ["silane"], "series": [{"series": "exchange with a surface group, as a guest atom changes (reaction: SiH₄(g) + Cl* → H* + SiH₃Cl(g); crystal: Si; face: (001)-2×1; cover of the other sites: Cl; at a surface Si atom)", "what_changes": "a guest atom", "here": "with one Ge atom just under the site"}, {"series": "exchange with a surface group, as the reaction changes (crystal: Si; face: (001)-2×1; cover of the other sites: Cl; a guest atom: with one Ge atom just under the site; at a surface Si atom)", "what_changes": "the reaction", "here": "SiH₄(g) + Cl* → H* + SiH₃Cl(g)"}], "method": {"slab": "The slab has 7 atomic layers, and was built at the bulk's r²SCAN+rVV10 lattice constants. Its lowest two layers are held, as is the underside's ending of H. The top's reconstruction and cover were chosen, and weren't tested against others. For this record DFT relaxed all but the 64 held atoms of the slab's 160 (GeSi₁₁₁H₃₂Cl₁₆), in a periodic cell of 15.37 by 15.37 Å at 90° (2.36 nm²) that is 27.5 Å high.", "dft": "Plane-wave PAW DFT in our DFT code, with a cutoff of 510 eV (around which the plane waves fade out), the single k-point (0.25, 0.25), Gaussian smearing of 0.02 eV and a dipole correction. Each gas is one molecule in a box, at the same cutoff. Structures were converged on r²SCAN+rVV10's own forces, to 0.03 eV/Å unless a doubt says otherwise, by our optimiser, in which a learned potential only chooses the next point. Each energy is then a single point with a search for lower electronic states, magnetic ones included. The values in HSE06-D3(BJ), rev-vdW-DF2, RPBE and ωB97M-V are such single points on r²SCAN+rVV10's structures, and not those methods' own minima or saddles. RPBE has no dispersion term, so can put a state that dispersion binds, as it does a large adsorbed molecule, far too high.", "search": "Paths were searched with the potential PET-MAD (PET-MAD-S 1.6, learned from r²SCAN without spin), with D3(BJ) added. From 1 choice of reacting atoms it relaxed 112 poses with the bonds half made, tried to climb from 16 of them to saddles, and drove the bonds from 10 other starts, and found 10 paths, repeats included. 2 of the lowest paths were then tried in DFT. The record gives one that runs downhill from the gas if there is one, and otherwise the lowest, preferring those without side reactions. Each saddle has a negative curvature in DFT, and was followed down on both sides. A lower path, or another reaction altogether, may exist. Any barrier between the gas and the path's start wasn't searched for in DFT.", "clusters": "A value “on a cluster” is the slab's in ωB97M-V, plus the named method's less ωB97M-V's on H13ClGeSi4, which is cut from each structure around the reacting atoms, with H on its 9 cut bonds. A gas is its own cluster. Those runs are our DFT code's, all-electron and scalar-relativistic, with the functionals in x2c-TZVPPall with added diffuse functions, and with no counterpoise correction. CCSD(T) is on restricted Hartree–Fock orbitals, with a frozen core and frozen natural orbitals, in x2c-TZVPPall, and MP2 adds the step to x2c-QZVPPall with diffuse functions, without extrapolating. Whatever the cluster leaves out, such as most of a molecule's binding by dispersion, stays the hybrid's. As a test of the cut, the change from r²SCAN+rVV10 to ωB97M-V in the barrier differs by 0.07 eV between cluster and slab, or 5% of that value.", "zero_point_terms": "They are harmonic, from the vibrations of 10 atoms at and around the reacting bonds, with all the others held. Each is for r²SCAN+rVV10's own states, and needn't suit a method whose value is between others.", "warnings": "The optimiser's points go through the program's interface for dynamics, which can warn of a trajectory's energy whenever the search jumps to an unrelated structure. A real change of electronic state at a given structure shows against its single point, and is then listed as a doubt."}, "known_errors": ["This sort of step hasn't been checked against measurements. Where 17 of our saddles' energies from the gas were set against experiments, mostly for small molecules on silicon and metals, r²SCAN+rVV10 was off by 0.38 eV on average (70% of their mean size), and too low in 16. On the same structures the error was 0.30 eV (55%) in rev-vdW-DF2, 0.28 eV (51%) in RPBE.", "In 94 random steps of this kind, a second search with two to four times the tries found a path more than 0.1 eV lower, or one with no barrier, in 6, where barriers averaged 1.0 eV. Six slower ones hadn't ended, and neither search can find a mechanism that wasn't among its routes.", "On our structures, mostly of non-metals, VASP's single points repeated 133 of r²SCAN+rVV10's barriers to 0.008 eV on average (1% of their mean size), and 159 reaction energies to 0.012 eV (1%). A finer k-mesh moved such values by under 0.01 eV on average (under 1%), and by 0.17 eV at most.", "Energies are electronic ones, extrapolated to no smearing, with no zero-point, thermal or entropy terms and no spin–orbit coupling. They hold for this slab and coverage, and the slab's size wasn't varied for this case."], "doubts": ["Some of these results are doubtful; see the notes after them."], "reacting_bonds": {"site_and_mechanism": "the two bonds swap partners", "bonds_to_form": ["H162–Si11", "Si161–Cl159"], "bonds_to_break": ["H162–Si161", "Si11–Cl159"]}, "outcome": "One saddle was found on the path.", "values": [{"quantity": "barrier", "definition": "The energy of the saddle less that of the path's start.", "eV": {"r²SCAN+rVV10": 1.58, "CCSD(T) on a cluster": 1.74, "HSE06-D3(BJ)": 1.55, "rev-vdW-DF2": 1.51, "RPBE": 2.06, "ωB97M-V": 1.67}, "agreement": "The slab's 4 methods with dispersion span 0.16 eV, or 10% of r²SCAN+rVV10's value.", "zero_point_term_to_add_eV": {"r²SCAN+rVV10": 0.01}}, {"quantity": "saddle's energy from the gas", "definition": "The energy of the saddle less that of the reactants apart. It's negative where the saddle lies below the gas's level.", "eV": {"r²SCAN+rVV10": 1.45, "CCSD(T) on a cluster": 1.59, "HSE06-D3(BJ)": 1.37, "rev-vdW-DF2": 1.38, "RPBE": 2.14, "ωB97M-V": 1.52}, "agreement": "The slab's 4 methods with dispersion agree on the sign, and span 0.15 eV, or 10% of r²SCAN+rVV10's value. RPBE, without dispersion, has the same sign as r²SCAN+rVV10.", "zero_point_term_to_add_eV": {"r²SCAN+rVV10": 0.04}}, {"quantity": "reverse barrier", "definition": "The energy of the saddle less that of the path's end.", "eV": {"r²SCAN+rVV10": 1.37, "CCSD(T) on a cluster": 1.66, "HSE06-D3(BJ)": 1.35, "rev-vdW-DF2": 1.26, "RPBE": 1.28, "ωB97M-V": 1.6}, "agreement": "The slab's 4 methods with dispersion span 0.34 eV, or 25% of r²SCAN+rVV10's value.", "zero_point_term_to_add_eV": {"r²SCAN+rVV10": -0.03}}, {"quantity": "largest rise", "definition": "Each method's own largest rise from one state to a later one, between the reactants and the products, among the states that it calculated. In r²SCAN+rVV10 it's from the path's start to the saddle.", "eV": {"r²SCAN+rVV10": 1.58, "CCSD(T) on a cluster": 1.74, "HSE06-D3(BJ)": 1.55, "rev-vdW-DF2": 1.51, "RPBE": 2.14, "ωB97M-V": 1.67}, "agreement": "The slab's 4 methods with dispersion span 0.16 eV, or 10% of r²SCAN+rVV10's value.", "zero_point_term_to_add_eV": {"r²SCAN+rVV10": 0.01}}, {"quantity": "adsorption energy", "definition": "The energy of the path's start less that of the reactants apart. It's negative where the gas binds, before it reacts. Only places near the reacting sites were searched.", "eV": {"r²SCAN+rVV10": -0.13, "CCSD(T) on a cluster": -0.15, "HSE06-D3(BJ)": -0.18, "rev-vdW-DF2": -0.13, "RPBE": 0.08, "ωB97M-V": -0.15}, "agreement": "The slab's 4 methods with dispersion agree on the sign, and span 0.05 eV, or 38% of r²SCAN+rVV10's value. RPBE, without dispersion, has the opposite sign to r²SCAN+rVV10.", "zero_point_term_to_add_eV": {"r²SCAN+rVV10": 0.03}}, {"quantity": "reaction energy", "definition": "The energy of the products apart less that of the reactants apart. It's negative where the step releases energy. The surface after was relaxed from this path's end, and may not be in its lowest form.", "eV": {"r²SCAN+rVV10": 0.0, "CCSD(T) on a cluster": -0.02, "HSE06-D3(BJ)": 0.04, "rev-vdW-DF2": 0.02, "RPBE": -0.17, "ωB97M-V": -0.01}, "agreement": "The slab's 4 methods with dispersion lie on both sides of zero, and span 0.05 eV.", "zero_point_term_to_add_eV": {"r²SCAN+rVV10": 0.03}}, {"quantity": "reaction energy before anything leaves", "definition": "The energy of the path's end less that of the reactants apart.", "eV": {"r²SCAN+rVV10": 0.08, "CCSD(T) on a cluster": -0.07, "HSE06-D3(BJ)": 0.02, "rev-vdW-DF2": 0.12, "RPBE": 0.86, "ωB97M-V": -0.08}, "agreement": "The slab's 4 methods with dispersion disagree on the sign, and span 0.20 eV. RPBE, without dispersion, has the same sign as r²SCAN+rVV10. CCSD(T) on a cluster has the opposite sign to r²SCAN+rVV10.", "zero_point_term_to_add_eV": {"r²SCAN+rVV10": 0.07}}, {"quantity": "desorption energy of what leaves", "definition": "The energy of the products apart less that of the path's end. It includes the surface's relaxation afterwards, and no barrier to it was searched for.", "eV": {"r²SCAN+rVV10": -0.08, "CCSD(T) on a cluster": 0.05, "HSE06-D3(BJ)": 0.02, "rev-vdW-DF2": -0.1, "RPBE": -1.03, "ωB97M-V": 0.07}, "agreement": "The slab's 4 methods with dispersion disagree on the sign, and span 0.17 eV. RPBE, without dispersion, has the same sign as r²SCAN+rVV10. CCSD(T) on a cluster has the opposite sign to r²SCAN+rVV10.", "zero_point_term_to_add_eV": {"r²SCAN+rVV10": -0.04}}], "rate_constants": {"about": "log₁₀ of rates in s⁻¹ over one saddle at one site, by harmonic transition-state theory. Each takes its method's energies, and r²SCAN+rVV10's quantum vibrations of the atoms that the zero-point terms cover, with those under 50 cm⁻¹ raised to that. The spread is that of the methods with dispersion. It isn't the whole error, since tunnelling, other paths, anharmonic motion and the other atoms' entropy are left out. None is given where a barrier is too low for the theory, or from a molecule that the method binds by under 3kT. They haven't been checked against measurements, and aren't rates of growth or etching.", "tables": [{"of": "From the gas over the saddle. It's for a free site and an ideal gas at 1 Torr, and holds while adsorbed molecules mostly desorb again. None is given where they would mostly fill the site.", "rates": [{"celsius": 400, "log10_per_second": {"r²SCAN+rVV10": -8.4, "CCSD(T) on a cluster": -9.5, "HSE06-D3(BJ)": -7.9, "rev-vdW-DF2": -7.9, "RPBE": -13.6, "ωB97M-V": -9.0}, "spread_in_decades": 1.6}, {"celsius": 600, "log10_per_second": {"r²SCAN+rVV10": -5.8, "CCSD(T) on a cluster": -6.6, "HSE06-D3(BJ)": -5.3, "rev-vdW-DF2": -5.4, "RPBE": -9.8, "ωB97M-V": -6.2}, "spread_in_decades": 1.3}, {"celsius": 800, "log10_per_second": {"r²SCAN+rVV10": -4.1, "CCSD(T) on a cluster": -4.7, "HSE06-D3(BJ)": -3.7, "rev-vdW-DF2": -3.7, "RPBE": -7.3, "ωB97M-V": -4.4}, "spread_in_decades": 1.0}, {"celsius": 1000, "log10_per_second": {"r²SCAN+rVV10": -2.9, "CCSD(T) on a cluster": -3.4, "HSE06-D3(BJ)": -2.5, "rev-vdW-DF2": -2.6, "RPBE": -5.6, "ωB97M-V": -3.1}, "spread_in_decades": 0.9}]}]}, "states": {"about": "All of these are r²SCAN+rVV10's, unless a key names another method. An atom's number is its place in the cell, and a bonded neighbour is any atom within about 1.3 times the sum of the covalent radii, which at a saddle can be a mere contact. Energies count from the surface before the step, with any arriving gas far away. An imaginary wavenumber is from DFT's curvature along a direction that the optimiser's model gave, so its size is a lower limit. Stiff vibrations are the harmonic ones above 1300 cm⁻¹, of the atoms around the reacting bonds alone. Bader's charges are left out where their basins were doubtful, and on a slab with covalent bonds between like atoms, where their signs can mislead. Löwdin's are on another scale, and are too positive by the electrons that their orbitals miss, as their mean shows. A slab's gap and edges are those of the whole thin slab at its k-points, surface states and underside included, so they aren't the material's own. Those points omit Γ, so they can overstate even the slab's gap, and serve only to compare states. Where a molecule has no bound empty level, its LUMO is a state of its box. The dipole is the whole cell's, and is positive where its positive end is on top.", "in_order": [{"state": "the surface before the step", "is": "a minimum", "lengths_Å": {"Si11–Cl159": 2.06}, "bonded_neighbours_Å": {"Si11": "Cl159 2.06, Si27 2.35, Si12 2.42, Ge23 2.39", "Cl159": "Si11 2.06"}, "loewdin_charges_e": {"Si11": 0.4, "Cl159": -0.19, "mean of all atoms": 0.04}, "gap_eV": {"r²SCAN+rVV10": 1.84, "HSE06-D3(BJ)": 2.31}, "band_edges_from_the_vacuum_eV": {"r²SCAN+rVV10": {"highest_filled": -6.37, "lowest_empty": -4.52}, "HSE06-D3(BJ)": {"highest_filled": -6.71, "lowest_empty": -4.4}}, "dipole_e_Å": -1.18}, {"state": "the arriving gas", "is": "a molecule of SiH₄", "lengths_Å": {"H162–Si161": 1.48}, "stiff_vibrations_per_cm": [2237, 2242, 2243, 2244], "bonded_neighbours_Å": {"Si161": "H164 1.48, H163 1.48, H162 1.48, H165 1.48", "H162": "Si161 1.48"}, "loewdin_charges_e": {"Si161": 0.56, "H162": -0.08, "mean of all atoms": 0.05}, "homo_lumo_gap_eV": {"r²SCAN+rVV10": 8.81, "HSE06-D3(BJ)": 9.0}}, {"state": "the path's start", "is": "a minimum", "energy_eV": -0.13, "lengths_Å": {"H162–Si11": 4.71, "Si161–Cl159": 3.67, "H162–Si161": 1.48, "Si11–Cl159": 2.06}, "stiff_vibrations_per_cm": [2232, 2237, 2238, 2250], "bonded_neighbours_Å": {"Si11": "Cl159 2.06, Si27 2.35, Si12 2.42, Ge23 2.39", "Cl159": "Si11 2.06", "Si161": "H162 1.48, H163 1.48, H165 1.48, H164 1.48", "H162": "Si161 1.48"}, "loewdin_charges_e": {"Si11": 0.4, "Cl159": -0.19, "Si161": 0.54, "H162": -0.09, "mean of all atoms": 0.04}, "gap_eV": {"r²SCAN+rVV10": 1.84, "HSE06-D3(BJ)": 2.31}, "dipole_e_Å": -1.2}, {"state": "the saddle", "is": "a saddle", "energy_eV": 1.45, "lengths_Å": {"H162–Si11": 1.62, "Si161–Cl159": 2.45, "H162–Si161": 1.71, "Si11–Cl159": 2.41}, "angles_deg": {"Si161–H162–Si11": 134, "Cl159–Si11–H162": 75, "H162–Si161–Cl159": 72, "Si11–Cl159–Si161": 78}, "imaginary_wavenumber_per_cm": 315, "stiff_vibrations_per_cm": [1665, 2182, 2238, 2285], "bonded_neighbours_Å": {"Si11": "H162 1.62, Si27 2.34, Si12 2.44, Ge23 2.40, Cl159 2.41", "Cl159": "Si11 2.41, Si161 2.45", "Si161": "H165 1.47, H164 1.48, H163 1.49, H162 1.71, Cl159 2.45", "H162": "Si11 1.62, Si161 1.71"}, "loewdin_charges_e": {"Si11": 0.36, "Cl159": -0.3, "Si161": 0.73, "H162": -0.12, "mean of all atoms": 0.04}, "gap_eV": {"r²SCAN+rVV10": 1.8, "HSE06-D3(BJ)": 2.26}, "dipole_e_Å": -0.96}, {"state": "the path's end", "is": "a minimum", "energy_eV": 0.08, "lengths_Å": {"H162–Si11": 1.48, "Si161–Cl159": 2.07, "H162–Si161": 2.96, "Si11–Cl159": 3.42}, "stiff_vibrations_per_cm": [2209, 2250, 2266, 2270], "bonded_neighbours_Å": {"Si11": "H162 1.48, Si27 2.35, Si12 2.39, Ge23 2.39", "Cl159": "Si161 2.07", "Si161": "H164 1.48, H165 1.48, H163 1.48, Cl159 2.07", "H162": "Si11 1.48"}, "loewdin_charges_e": {"Si11": 0.2, "Cl159": -0.25, "Si161": 0.76, "H162": -0.05, "mean of all atoms": 0.04}, "gap_eV": {"r²SCAN+rVV10": 1.85, "HSE06-D3(BJ)": 2.32}, "dipole_e_Å": -0.87}, {"state": "the surface after the step", "is": "a minimum", "lengths_Å": {"H162–Si11": 1.49}, "stiff_vibrations_per_cm": [2192], "bonded_neighbours_Å": {"Si11": "H162 1.49, Si27 2.35, Si12 2.41, Ge23 2.39", "H162": "Si11 1.49"}, "loewdin_charges_e": {"Si11": 0.18, "H162": -0.02, "mean of all atoms": 0.04}, "gap_eV": {"r²SCAN+rVV10": 1.85, "HSE06-D3(BJ)": 2.31}, "band_edges_from_the_vacuum_eV": {"r²SCAN+rVV10": {"highest_filled": -6.33, "lowest_empty": -4.49}, "HSE06-D3(BJ)": {"highest_filled": -6.67, "lowest_empty": -4.35}}, "dipole_e_Å": -1.13}, {"state": "the leaving gas", "is": "a molecule of SiH₃Cl", "lengths_Å": {"Si161–Cl159": 2.05}, "stiff_vibrations_per_cm": [2247, 2255, 2257], "bonded_neighbours_Å": {"Cl159": "Si161 2.05", "Si161": "H163 1.48, H165 1.48, H164 1.48, Cl159 2.05"}, "loewdin_charges_e": {"Cl159": -0.26, "Si161": 0.8, "mean of all atoms": 0.06}, "homo_lumo_gap_eV": {"r²SCAN+rVV10": 7.31, "HSE06-D3(BJ)": 7.88}}]}, "structures": {"about": "Positions in Å of the reacting groups and the atoms that hold them, with the vacuum along +z. The slab is periodic in its plane, so two bonded atoms may be printed a cell apart. The minima and saddles are r²SCAN+rVV10's.", "the path's start": "Si11 8.41 7.72 15.01; Si12 10.83 7.69 14.99; Ge23 7.76 5.76 13.79; Si27 7.78 9.62 13.77; Cl159 7.71 7.71 16.94; Si161 9.09 9.09 20.04; H162 9.83 9.81 18.98; H163 9.54 9.57 21.37; H164 7.64 9.35 19.90; H165 9.35 7.63 19.93", "the saddle": "Si11 8.37 7.76 15.01; Si12 10.82 7.68 14.94; Ge23 7.79 5.77 13.79; Si27 7.81 9.62 13.73; Cl159 6.20 7.69 16.07; Si161 7.67 8.10 17.98; H162 8.64 8.13 16.57; H163 8.82 8.90 18.50; H164 6.47 8.73 18.57; H165 7.83 6.67 18.30", "the path's end": "Si11 8.49 7.69 15.02; Si12 10.87 7.68 14.96; Ge23 7.78 5.77 13.79; Si27 7.81 9.61 13.85; Cl159 5.85 9.30 16.50; Si161 6.17 8.62 18.43; H162 8.12 7.60 16.46; H163 7.43 9.23 18.89; H164 5.02 9.06 19.24; H165 6.27 7.15 18.38"}, "notes_on_the_results": {"doubts": ["The products apart lie below the path's end, so the surface or the molecule has rearranged, and the desorption energy is no plain binding energy."]}, "run_times": ["relaxations with the learned potential PET-MAD and D3(BJ) (160 atoms): 27 s on 8 vCPUs (AMD EPYC).", "search for the step's paths with the learned potential PET-MAD and D3(BJ) (165 atoms): 2,362 s on 16 vCPUs (AMD EPYC).", "r²SCAN+rVV10 relaxation in our DFT code, with the learned potential PET-MAD choosing the steps, 3 runs (160 to 165 atoms): 78 to 98 s each on 16 vCPUs (AMD EPYC).", "r²SCAN+rVV10 single point in our DFT code, with a search for lower electronic states, 6 runs (160 to 165 atoms): 152 to 194 s each on 16 vCPUs (AMD EPYC).", "r²SCAN+rVV10 relaxation of a molecule in our DFT code, with the learned potential PET-MAD choosing the steps, 2 runs (5 atoms): 19 to 23 s each on 8 vCPUs (AMD EPYC).", "r²SCAN+rVV10 single point of a molecule in our DFT code, with a search for lower electronic states, 2 runs (5 atoms): 20 to 39 s each on 8 vCPUs (AMD EPYC).", "r²SCAN+rVV10 search for saddles and their ends in our DFT code, with the learned potential PET-MAD choosing the steps (165 atoms): 921 s on 16 vCPUs (AMD EPYC).", "rev-vdW-DF2 single point of a molecule in our DFT code, with a search for lower electronic states, 2 runs (5 atoms): 10 to 31 s each on 8 vCPUs (AMD EPYC).", "RPBE single point of a molecule in our DFT code, with a search for lower electronic states, 2 runs (5 atoms): 6 to 19 s each on 8 vCPUs (AMD EPYC).", "HSE06-D3(BJ) single point of a molecule in our DFT code, with a search for lower electronic states, 2 runs (5 atoms): 15 to 34 s each on 8 vCPUs (AMD EPYC).", "ωB97M-V single point of a molecule in our DFT code, with a search for lower electronic states, 2 runs (5 atoms): 37 to 96 s each on 8 vCPUs (AMD EPYC).", "rev-vdW-DF2 single point in our DFT code, with a search for lower electronic states (160 atoms): 125 s on 16 vCPUs (AMD EPYC).", "RPBE single point in our DFT code, with a search for lower electronic states (160 atoms): 86 s on 16 vCPUs (Intel Xeon).", "HSE06-D3(BJ) single point in our DFT code, with a search for lower electronic states (160 atoms): 23 s on one H200.", "ωB97M-V single point in our DFT code, with a search for lower electronic states (160 atoms): 71 s on one H200.", "rev-vdW-DF2 single points on 4 structures in our DFT code, with a search for lower electronic states (165 atoms): 601 s on 16 vCPUs (AMD EPYC).", "RPBE single points on 4 structures in our DFT code, with a search for lower electronic states (165 atoms): 385 s on 16 vCPUs (AMD EPYC).", "HSE06-D3(BJ) single points on 4 structures in our DFT code, with a search for lower electronic states (165 atoms): 88 s on one H200.", "ωB97M-V single points on 4 structures in our DFT code, with a search for lower electronic states (165 atoms): 294 s on one H200.", "r²SCAN+rVV10 force constants by finite differences in our DFT code, 5 runs (160 to 165 atoms): 548 to 1,360 s each on 16 vCPUs (AMD EPYC).", "r²SCAN+rVV10 force constants by finite differences in our DFT code, 2 runs (5 atoms): 48 to 142 s each on 8 vCPUs (AMD EPYC).", "single points of a molecule or a capped cluster in HSE06-D3(BJ), ωB97M-V, r²SCAN+rVV10, in a triple-zeta basis, in our DFT code, 7 runs (5 to 19 atoms): 3 to 23 s each on 8 vCPUs (AMD EPYC).", "CCSD(T) of a molecule or a capped cluster in a triple-zeta basis, with MP2 in a quadruple-zeta one, in our DFT code, 4 runs (14 to 19 atoms): 43 to 82 s each on 16 vCPUs (AMD EPYC).", "CCSD(T) of a molecule or a capped cluster in a triple-zeta basis, with MP2 in a quadruple-zeta one, in our DFT code, 3 runs (5 to 14 atoms): 4 to 63 s each on 8 vCPUs (AMD EPYC)."]}